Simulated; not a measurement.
{"material": "amorphous SiO₂/largely crystalline HfO₂ with an oxide layer of 50% La and 50% Lu, at 3.6×10¹⁴ cations/cm²", "family": "thinner and thicker dipole layers between amorphous silica and largely crystalline hafnia", "design": {"dopant": "Lu", "codopant": "La", "share": 50, "cations": 4}, "added_cations_1e14_per_cm2": {"La": 1.81, "Lu": 1.81}, "method": "Learned potentials made this structure. NEP89 quenched the two films, and PET-MAD relaxed them, and then, with every mass set to 25 u, melted the middle of the stack at 5000 K, held it at 3200 K for 4.5 ps, cooled it to 1400 K in 9 ps and then to 100 K, and relaxed it. r²SCAN at 500 eV (PAW, Γ point, dipole correction) then relaxed it for up to 12 steps, towards 0.12 eV/Å. Atoms tagged 0 stayed where the potentials put them, and those tagged 2 moved as one body. The undoped stacks' and crystalline oxides' values were calculated beforehand in the DFT code, with the same PAW files. A threshold shift is the vacuum step of a blank, which is the same stack with a layer of HfO₂, less this stack's. The blank's layer has as many cations as this one. What HSE06 adds to the blank is taken from a blank with eight. No cell was tested for whether bonds still join the silica to the hafnia.", "check_against_measurements": "At this dose the method failed its check. With La, Al and Y, mean shifts from the blank were 0.165 V off, where predicting no shift gives 0.166, though the three came out in the measured order. From the stack with no layer, which wasn't the check's zero, they were 0.05 V off. The measured values were interpolated or scaled from other doses, and the other elements and quantities are unchecked at this one. Measured with La alone, in other stacks: −55 mV for each 10¹⁴/cm² (Suarez-Segovia et al., IEEE Electron Device Letters), and −0.35 V from a cap of unknown dose (Sato et al., VLSI Symposium 2008). No measured shift was compared for Lu.", "limits": "There is no silicon channel, gate metal or fixed charge, and the layer was put at the interface by hand. The potentials have no explicit long-range electrostatics. PET-MAD's energies favour large dipoles more than r²SCAN's do, so it probably exaggerates differences between layers. The slab's free faces can set its gap. The melt's height is fixed by an assumed volume for each oxide, which the added thickness mostly repeats.", "note": "This is one small glass. Its step scatters from glass to glass by 0.6 to 1.2 V, depending on the layer, so only the mean of many is a prediction. A state's shares are as the DFT code divides it among the atoms, and another division would give other shares.", "zero_of_the_shifts": "The blank only adds HfO₂ to HfO₂, which should shift nothing, yet its vacuum step lies 0.21 ± 0.05 V from that of the stack with no layer, for an unknown cause. So the zero of these shifts is unsure by about that much, and those from the blank were mostly more negative than the measured ones.", "threshold_shift_of_all_cells_V": {"mean": -0.319, "standard_error": 0.07, "cells": 128, "mean_from_the_stack_with_no_layer": -0.106}, "r2SCAN": {"vacuum_step_hafnia_less_silica_eV": -1.078, "slab_gap_eV": 4.301, "highest_filled_state_shares": {"O": 0.94, "Si": 0.01, "Hf": 0.05, "Lu": 0.0, "La": 0.0}, "lowest_empty_state_shares": {"O": 0.41, "Si": 0.01, "Hf": 0.58, "Lu": 0.0, "La": 0.0}, "threshold_shift_V": -0.385, "largest_force_left_eV_per_angstrom": 0.106, "dopants": {"La": {"effective_coordination_number": 6.23, "oxygen_bond_angstrom": 2.453, "share_of_its_oxygens_on_Si": 0.54, "share_of_its_oxygens_on_Hf": 0.92}, "Lu": {"effective_coordination_number": 4.88, "oxygen_bond_angstrom": 2.19, "share_of_its_oxygens_on_Si": 0.67, "share_of_its_oxygens_on_Hf": 0.56}}, "Si_O_Si_bridges": 39, "oxygens_on_one_Si": 19, "O_O_bonds": 0}, "structure_from_the_learned_potentials": {"cell_angstrom": [10.5, 10.5, 28.0], "elements": "O Si O Si O O Si Si O Si O Si O O O O Si O O O O Si Si O O O Si O O O O O Si O O O O Si O O O O Si O O Si Si Si O O O Si O O Si O O O O O O Si Si O O O O O Si Si Si Si O O O O O Hf O Hf O Hf O O O O Hf O O O Hf O O O Hf Hf O O O O O Hf O O O Hf O O O O O Hf Hf Hf Hf Hf Hf O O Hf O O O O Hf Hf O Hf O O Hf O Hf O O O O Hf Hf Hf O O O O O Lu O La O O Lu La O O", "tags": "1100011110000011101010000110011010101000100101000000110010011111111111001212111211112212122112111112212212221221121221222122121222221111221212111111111111", "positions_angstrom": [[2.302, 1.722, 14.98], [6.87, 0.182, 11.505], [5.775, 4.204, 5.593], [0.482, 7.724, 6.236], [7.397, 4.171, 7.603], [2.755, 3.453, 9.871], [3.871, 0.832, 11.69], [9.106, 9.496, 17.588], [4.864, 5.349, 14.065], [7.151, 4.893, 6.156], [1.87, 5.605, 8.472], [2.647, 4.184, 8.482], [4.549, 8.046, 6.494], [10.038, 4.964, 7.468], [7.284, 2.673, 9.702], [4.595, 8.272, 10.112], [5.724, 7.146, 9.963], [0.224, 9.252, 5.692], [7.33, 7.717, 9.934], [6.677, 8.81, 7.607], [7.083, 9.381, 12.448], [1.114, 0.074, 6.145], [10.056, 5.0, 5.837], [2.691, 8.866, 8.398], [0.391, 0.531, 7.513], [1.235, 4.297, 11.824], [2.681, 3.675, 11.444], [0.072, 7.45, 7.812], [1.223, 1.496, 5.364], [10.259, 5.772, 10.013], [9.211, 8.641, 16.032], [8.544, 4.627, 5.332], [3.112, 9.01, 9.951], [0.797, 4.043, 5.356], [3.074, 2.218, 12.02], [3.434, 2.932, 5.648], [6.941, 10.222, 9.92], [5.918, 7.465, 7.125], [4.088, 4.281, 7.747], [10.306, 6.548, 5.354], [0.097, 10.322, 17.269], [8.363, 1.619, 7.698], [0.286, 5.98, 8.492], [9.318, 3.567, 11.152], [2.669, 10.062, 6.198], [7.263, 2.114, 14.978], [9.507, 0.617, 8.32], [7.537, 9.067, 8.953], [5.611, 6.534, 8.418], [2.092, 7.518, 6.184], [8.942, 9.605, 8.425], [4.738, 3.371, 6.55], [8.035, 1.289, 11.746], [9.71, 1.337, 9.77], [7.131, 2.637, 8.088], [1.788, 3.089, 7.61], [9.632, 5.83, 12.536], [5.706, 2.26, 7.321], [6.842, 6.506, 6.188], [3.542, 10.428, 12.998], [5.757, 6.386, 11.452], [8.61, 2.246, 10.587], [4.559, 5.918, 12.571], [3.449, 7.039, 13.012], [3.834, 4.738, 11.755], [1.994, 8.417, 10.895], [1.213, 7.083, 14.63], [3.371, 0.089, 10.342], [1.948, 3.018, 15.867], [10.25, 4.866, 11.419], [1.808, 2.898, 5.972], [3.081, 8.616, 6.832], [7.585, 10.176, 17.158], [1.974, 9.038, 22.664], [9.033, 2.687, 18.402], [5.474, 9.035, 22.66], [8.134, 3.52, 14.819], [0.12, 6.512, 18.461], [7.322, 2.286, 16.642], [3.725, 2.638, 22.226], [9.975, 5.716, 16.543], [3.613, 1.867, 18.567], [9.014, 5.412, 19.056], [3.774, 6.026, 16.572], [3.727, 4.108, 20.835], [7.226, 4.106, 20.844], [3.943, 0.57, 14.905], [1.983, 6.594, 22.608], [2.61, 9.495, 15.299], [0.224, 4.11, 20.847], [7.224, 2.633, 22.23], [9.788, 8.47, 13.281], [5.663, 0.121, 18.998], [8.974, 6.594, 22.615], [3.562, 6.611, 18.472], [0.289, 1.609, 18.543], [2.005, 4.326, 14.905], [0.467, 2.859, 16.612], [1.908, 5.579, 19.001], [1.978, 3.786, 22.656], [7.228, 1.381, 20.644], [2.887, 6.046, 14.811], [3.732, 6.636, 20.65], [0.216, 1.384, 20.649], [6.413, 7.746, 17.351], [5.477, 5.225, 21.132], [0.222, 9.356, 20.85], [7.227, 6.634, 20.653], [7.776, 7.136, 14.205], [3.723, 9.356, 20.843], [8.972, 3.785, 22.664], [7.242, 1.467, 18.503], [8.97, 3.865, 16.667], [3.726, 7.887, 22.236], [2.095, 9.542, 17.228], [0.224, 7.889, 22.243], [8.974, 5.226, 21.139], [2.035, 0.193, 18.953], [5.475, 1.342, 22.596], [7.224, 7.886, 22.24], [3.723, 1.381, 20.644], [9.103, 8.026, 18.44], [7.226, 9.353, 20.845], [5.476, 6.592, 22.609], [9.675, 7.083, 14.895], [0.223, 2.638, 22.234], [7.371, 5.033, 17.105], [5.475, 10.47, 21.127], [0.226, 6.636, 20.658], [8.972, 9.037, 22.668], [1.973, 10.473, 21.132], [5.472, 3.784, 22.656], [7.279, 6.458, 18.509], [1.465, 7.726, 17.624], [8.006, 0.844, 14.435], [5.603, 2.116, 14.78], [1.972, 1.346, 22.6], [8.972, 10.473, 21.133], [5.504, 9.466, 17.342], [1.977, 5.226, 21.134], [1.853, 2.703, 18.962], [8.97, 1.343, 22.607], [3.838, 0.473, 17.035], [5.379, 5.688, 18.937], [8.983, 0.133, 19.02], [7.528, 9.375, 14.691], [3.824, 8.541, 18.046], [5.385, 4.12, 16.348], [5.507, 9.744, 15.344], [5.474, 0.994, 11.675], [8.241, 7.464, 12.21], [1.639, 8.824, 13.084], [3.251, 3.15, 16.882], [5.489, 2.669, 18.456]]}, "structure_after_r2SCAN": {"cell_angstrom": [10.5, 10.5, 28.0], "elements": "O Si O Si O O Si Si O Si O Si O O O O Si O O O O Si Si O O O Si O O O O O Si O O O O Si O O O O Si O O Si Si Si O O O Si O O Si O O O O O O Si Si O O O O O Si Si Si Si O O O O O Hf O Hf O Hf O O O O Hf O O O Hf O O O Hf Hf O O O O O Hf O O O Hf O O O O O Hf Hf Hf Hf Hf Hf O O Hf O O O O Hf Hf O Hf O O Hf O Hf O O O O Hf Hf Hf O O O O O Lu O La O O Lu La O O", "tags": "1100011110000011101010000110011010101000100101000000110010011111111111001212111211112212122112111112212212221221121221222122121222221111221212111111111111", "positions_angstrom": [[2.301, 1.676, 14.928], [6.878, 0.165, 11.499], [5.775, 4.204, 5.593], [0.482, 7.724, 6.236], [7.397, 4.171, 7.603], [2.758, 3.432, 9.855], [3.888, 0.824, 11.674], [9.106, 9.431, 17.552], [4.854, 5.302, 14.035], [7.151, 4.893, 6.156], [1.87, 5.605, 8.472], [2.647, 4.184, 8.482], [4.549, 8.046, 6.494], [10.038, 4.964, 7.468], [7.286, 2.671, 9.699], [4.615, 8.289, 10.096], [5.725, 7.149, 9.959], [0.224, 9.252, 5.692], [7.336, 7.713, 9.917], [6.677, 8.81, 7.607], [7.091, 9.354, 12.421], [1.114, 0.074, 6.145], [10.056, 5.0, 5.837], [2.691, 8.866, 8.398], [0.391, 0.531, 7.513], [1.244, 4.27, 11.803], [2.695, 3.661, 11.428], [0.072, 7.45, 7.812], [1.223, 1.496, 5.364], [10.253, 5.761, 10.009], [9.205, 8.581, 15.989], [8.544, 4.627, 5.332], [3.129, 9.017, 9.944], [0.797, 4.043, 5.356], [3.115, 2.218, 12.01], [3.434, 2.932, 5.648], [6.94, 10.224, 9.908], [5.918, 7.465, 7.125], [4.088, 4.281, 7.747], [10.306, 6.548, 5.354], [0.093, 10.247, 17.23], [8.363, 1.619, 7.698], [0.286, 5.98, 8.492], [9.32, 3.555, 11.136], [2.669, 10.062, 6.198], [7.252, 2.062, 14.932], [9.507, 0.617, 8.32], [7.537, 9.067, 8.953], [5.611, 6.534, 8.418], [2.092, 7.518, 6.184], [8.942, 9.605, 8.425], [4.738, 3.371, 6.55], [8.052, 1.262, 11.731], [9.718, 1.328, 9.768], [7.131, 2.637, 8.088], [1.788, 3.089, 7.61], [9.657, 5.79, 12.541], [5.706, 2.26, 7.321], [6.842, 6.506, 6.188], [3.55, 10.404, 12.964], [5.755, 6.378, 11.43], [8.613, 2.235, 10.581], [4.559, 5.901, 12.552], [3.456, 7.022, 12.992], [3.838, 4.741, 11.709], [2.007, 8.417, 10.875], [1.208, 7.043, 14.604], [3.391, 0.096, 10.319], [1.947, 2.968, 15.819], [10.264, 4.842, 11.407], [1.808, 2.898, 5.972], [3.081, 8.616, 6.832], [7.584, 10.11, 17.116], [1.962, 8.986, 22.62], [9.019, 2.618, 18.363], [5.462, 8.984, 22.616], [8.102, 3.48, 14.782], [0.11, 6.446, 18.412], [7.325, 2.221, 16.595], [3.713, 2.586, 22.182], [9.964, 5.656, 16.494], [3.602, 1.8, 18.527], [9.008, 5.352, 19.014], [3.76, 5.958, 16.539], [3.715, 4.056, 20.791], [7.214, 4.055, 20.8], [3.945, 0.525, 14.875], [1.971, 6.543, 22.564], [2.615, 9.436, 15.264], [0.212, 4.059, 20.803], [7.212, 2.582, 22.186], [9.788, 8.428, 13.236], [5.651, 0.056, 18.956], [8.962, 6.542, 22.571], [3.543, 6.551, 18.432], [0.282, 1.549, 18.501], [1.992, 4.296, 14.88], [0.47, 2.797, 16.567], [1.896, 5.521, 18.963], [1.966, 3.735, 22.612], [7.216, 1.33, 20.6], [2.885, 6.01, 14.782], [3.72, 6.584, 20.606], [0.205, 1.333, 20.605], [6.408, 7.688, 17.315], [5.465, 5.173, 21.088], [0.21, 9.304, 20.806], [7.215, 6.582, 20.609], [7.783, 7.1, 14.154], [3.711, 9.304, 20.799], [8.96, 3.733, 22.62], [7.234, 1.405, 18.452], [8.963, 3.788, 16.626], [3.714, 7.835, 22.192], [2.095, 9.473, 17.19], [0.212, 7.838, 22.199], [8.962, 5.174, 21.096], [2.031, 0.14, 18.905], [5.464, 1.29, 22.552], [7.212, 7.834, 22.196], [3.711, 1.329, 20.6], [9.098, 7.964, 18.394], [7.214, 9.302, 20.801], [5.464, 6.54, 22.565], [9.682, 7.02, 14.858], [0.211, 2.586, 22.19], [7.372, 4.966, 17.077], [5.463, 10.418, 21.083], [0.214, 6.585, 20.614], [8.96, 8.986, 22.624], [1.961, 10.422, 21.088], [5.46, 3.732, 22.612], [7.266, 6.392, 18.468], [1.464, 7.66, 17.589], [8.002, 0.793, 14.396], [5.59, 2.056, 14.752], [1.96, 1.294, 22.556], [8.961, 10.422, 21.089], [5.489, 9.399, 17.308], [1.965, 5.175, 21.09], [1.842, 2.634, 18.924], [8.958, 1.291, 22.563], [3.83, 0.406, 16.994], [5.367, 5.636, 18.893], [8.978, 0.062, 18.976], [7.513, 9.318, 14.69], [3.818, 8.476, 18.007], [5.386, 4.061, 16.316], [5.493, 9.689, 15.315], [5.493, 0.983, 11.673], [8.253, 7.427, 12.171], [1.609, 8.821, 13.059], [3.239, 3.072, 16.845], [5.488, 2.596, 18.401]]}, "run_times": ["melt and quench of 2 cells with the learned potential PET-MAD, 64 runs (154 atoms): 2,233 to 4,545 s each on 4 vCPUs (AMD EPYC, Intel Xeon).", "r²SCAN relaxation, 128 runs (154 atoms): 103 to 852 s each on 16 vCPUs (AMD EPYC, Intel Xeon).", "HSE06 single point, 4 runs (154 atoms): 422 to 694 s each on 16 vCPUs (AMD EPYC)."]}